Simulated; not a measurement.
{"formula": "PdSe2", "space_group": "C2/c", "property": "band gap", "method": {"name": "HSE06, without phonons or spin–orbit coupling, but for the values that name the coupling", "program": "dft", "known_error": "In our tests on nine compounds of Pd, Pt or Ir without moments, none an oxide, fluoride or chloride, HSE06 missed the measured gap by 0.3 eV on average, either way."}, "notes": ["HSE06's band edges were sought on its k-mesh, at points where the ground state's bands lie at or near their edges, and where its own levels pointed to a narrower gap. So a place that symmetry doesn't fix is usually taken from those bands, and is only rough.", "The change that spin–orbit coupling makes to the gap is from HSE06 made self-consistent with it.", "Coordinates of k are in the reciprocal axes of the conventional cell."], "values": {"band_gap_eV": 0.7, "gap_type": "indirect", "valence_top_at": "near k = (0, 0, 0.17)", "conduction_bottom_at": "near k = (0.46, 0.47, −0.11)", "least_direct_gap_eV": 0.76, "least_direct_gap_at": "zone-boundary point k = (0.5, 0.5, 0)", "band_gap_with_spin_orbit_eV": 0.7, "least_direct_gap_with_spin_orbit_eV": 0.75}, "measured": ["Measured on PdSe2 (Pbca): band gap 0.4 eV (powder, resistivity).", "Measured on PdSe2 (distorted pyrite-type orthorhombic, Pbca): band gap 0.4 eV.", "Measured on PdSe2 (layered pentagonal, Pbca): band gap 0.5 eV (optical transmission and reflection)."], "structure": {"cell": {"a": 10.95, "b": 4.184, "c": 6.712, "beta": 124.91}, "sites": [["Pd", "4c", 0.25, 0.25, 0], ["Se", "8f", 0.109, 0.1623, 0.556]], "relaxed_in": "r²SCAN", "starting_structure": "a calculated one from the Open Quantum Materials Database"}, "ground_state": {"method": "r²SCAN", "program": "dft", "energy_above_hull_meV_per_atom": 0, "band_gap_eV": 0.14, "magnetic_order": "none"}, "run_times": {"this_property": ["HSE06 single point with band energies, 3 runs (6 atoms, 135 k-points): from 71 s (bands at 1 k-point) to 2.1 min (bands at 7 k-points) on 16 vCPUs, summing to 4.6 min.", "HSE06 single point (6 atoms, 135 k-points): 45 s on 16 vCPUs (AMD EPYC).", "r²SCAN+SOC single point with band energies (6 atoms, 96 k-points, with a search for the band edges): 1.7 min on 16 vCPUs (AMD EPYC).", "HSE06+SOC single point with band energies, 3 runs (6 atoms, 135 k-points): from 4.9 min (bands at 1 k-point) to 8.4 min (bands at 7 k-points) on 16 vCPUs (AMD EPYC), summing to 20 min.", "Together these used 7.2 vCPU-hours."]}}